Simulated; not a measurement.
{"series": "Wet etching by water, with 3 further water molecules: Si–SiH₃, with H or SiH₃ on the centre", "what_changes": "the number of SiH₃ groups on the centre", "about": "These values are gathered from the members' own records, and the series may have further members that aren't given here. A pair of members is compared in the methods that have both. The methods disagree on it if two put it in opposite orders, each by more than any stated margin, and it's otherwise too close to tell if one is within that margin. Signs are counted likewise. A percentage is null where the mean size is within the margin. Agreement between methods doesn't show that they're right.", "quantities": [{"quantity": "the free-energy barrier at 25 °C, in kJ/mol, as the largest rise from the separate reactants, their complex or an intermediate", "methods_and_checks": ["Each cluster is a free molecule, whose name gives the bond that breaks after a dash, or as atoms 1 and 2 of its SMILES, and one step's rate isn't a film's etch rate. The functionals' values are def2-TZVPD single points by PySCF 2.15.1, in SMD water unless another continuum is named, on B3LYP-D4's structures, which a learned potential proposed, and with B3LYP-D4's vibrations. Any CCSD(T) is Psi4 1.11's DLPNO, with MP2's correction to the basis limit and ωB97M-V's solvation. The separate reactants are the cluster alone, and the etchant with its waters, each at 1 mol/L but for water, which is pure. Every method's barrier is along the path whose top is the lowest found by ωB97M-V, though it may start from a minimum beside that path, and every method's highest free energy is on that same path, which needn't be the lowest by the other methods. These calculations missed their check against measurements. ωB97M-V's barriers are 13 kJ/mol (17%) off on average for molecules in water, and order 49 of 53 clearly different pairs rightly, but its differences are about as far off as the measured ones are large. Against films' etch rates it's 27 kJ/mol (30%) off for Si, Ge and their compounds, and 44 (54%) too low for metals' oxides. It orders only 24 of 35 clear pairs of films rightly, and wrongly makes nitride faster than silica in dilute HF, and Ge slower than Si in H₂O₂."], "members": [{"member": "SiH₃–SiH₃", "note": "Direct.", "ωB97M-V": 132.0, "PBE0-D3(BJ)": 127.3, "r²SCAN-D4": 124.6, "LC-ωPBE-D3(BJ)": 141.9, "CCSD(T)": 149.2, "ωB97M-V in C-PCM": 143.1}, {"member": "SiH₂(SiH₃)–SiH₃", "note": "Direct.", "ωB97M-V": 130.7, "PBE0-D3(BJ)": 128.6, "r²SCAN-D4": 124.9, "LC-ωPBE-D3(BJ)": 140.4, "CCSD(T)": 151.0, "ωB97M-V in C-PCM": 142.5}, {"member": "SiH(SiH₃)₂–SiH₃", "note": "Direct.", "ωB97M-V": 141.2, "PBE0-D3(BJ)": 137.1, "r²SCAN-D4": 138.1, "LC-ωPBE-D3(BJ)": 153.4, "CCSD(T)": 157.1, "ωB97M-V in C-PCM": 154.7}, {"member": "Si(SiH₃)₃–SiH₃", "note": "Direct.", "ωB97M-V": 155.4, "PBE0-D3(BJ)": 151.0, "r²SCAN-D4": 150.6, "LC-ωPBE-D3(BJ)": 167.7, "ωB97M-V in C-PCM": 168.0}], "agreement": {"margin": 4.0, "all methods": {"on_each_member's_sign": {"agree": 4, "disagree": 0}, "on_each_pair's_order": {"agree": 5, "disagree": 0, "too_close_to_tell": 1}}, "PBE0-D3(BJ) against ωB97M-V": {"on_each_member's_sign": {"agree": 4, "disagree": 0}, "on_each_pair's_order": {"agree": 5, "disagree": 0, "too_close_to_tell": 1}, "mean_difference": -3.82, "mean_absolute_difference_as_percent_of_the_mean_size": 2.7, "mean_absolute_difference_in_changes_between_members_as_percent_of_their_mean_size": 9.7}, "r²SCAN-D4 against ωB97M-V": {"on_each_member's_sign": {"agree": 4, "disagree": 0}, "on_each_pair's_order": {"agree": 5, "disagree": 0, "too_close_to_tell": 1}, "mean_difference": -5.27, "mean_absolute_difference_as_percent_of_the_mean_size": 3.8, "mean_absolute_difference_in_changes_between_members_as_percent_of_their_mean_size": 16.7}, "LC-ωPBE-D3(BJ) against ωB97M-V": {"on_each_member's_sign": {"agree": 4, "disagree": 0}, "on_each_pair's_order": {"agree": 5, "disagree": 0, "too_close_to_tell": 1}, "mean_difference": 11.0, "mean_absolute_difference_as_percent_of_the_mean_size": 7.9, "mean_absolute_difference_in_changes_between_members_as_percent_of_their_mean_size": 12.1}, "ωB97M-V in C-PCM against ωB97M-V": {"on_each_member's_sign": {"agree": 4, "disagree": 0}, "on_each_pair's_order": {"agree": 5, "disagree": 0, "too_close_to_tell": 1}, "mean_difference": 12.2, "mean_absolute_difference_as_percent_of_the_mean_size": 8.8, "mean_absolute_difference_in_changes_between_members_as_percent_of_their_mean_size": 9.6}, "CCSD(T) against ωB97M-V": {"on_each_member's_sign": {"agree": 3, "disagree": 0}, "on_each_pair's_order": {"agree": 2, "disagree": 0, "too_close_to_tell": 1}, "mean_difference": 17.8, "mean_absolute_difference_as_percent_of_the_mean_size": 13.2, "mean_absolute_difference_in_changes_between_members_as_percent_of_their_mean_size": 41.9}}}, {"quantity": "the path's highest free energy above the separate reactants at 25 °C, in kJ/mol", "methods_and_checks": ["Each cluster is a free molecule, whose name gives the bond that breaks after a dash, or as atoms 1 and 2 of its SMILES, and one step's rate isn't a film's etch rate. The functionals' values are def2-TZVPD single points by PySCF 2.15.1, in SMD water unless another continuum is named, on B3LYP-D4's structures, which a learned potential proposed, and with B3LYP-D4's vibrations. Any CCSD(T) is Psi4 1.11's DLPNO, with MP2's correction to the basis limit and ωB97M-V's solvation. The separate reactants are the cluster alone, and the etchant with its waters, each at 1 mol/L but for water, which is pure. Every method's barrier is along the path whose top is the lowest found by ωB97M-V, though it may start from a minimum beside that path, and every method's highest free energy is on that same path, which needn't be the lowest by the other methods. These calculations missed their check against measurements. ωB97M-V's barriers are 13 kJ/mol (17%) off on average for molecules in water, and order 49 of 53 clearly different pairs rightly, but its differences are about as far off as the measured ones are large. Against films' etch rates it's 27 kJ/mol (30%) off for Si, Ge and their compounds, and 44 (54%) too low for metals' oxides. It orders only 24 of 35 clear pairs of films rightly, and wrongly makes nitride faster than silica in dilute HF, and Ge slower than Si in H₂O₂."], "members": [{"member": "SiH₃–SiH₃", "ωB97M-V": 132.0, "PBE0-D3(BJ)": 127.3, "r²SCAN-D4": 124.6, "LC-ωPBE-D3(BJ)": 141.9, "CCSD(T)": 149.2, "ωB97M-V in C-PCM": 143.1}, {"member": "SiH₂(SiH₃)–SiH₃", "ωB97M-V": 130.7, "PBE0-D3(BJ)": 128.6, "r²SCAN-D4": 124.9, "LC-ωPBE-D3(BJ)": 140.4, "CCSD(T)": 151.0, "ωB97M-V in C-PCM": 142.5}, {"member": "SiH(SiH₃)₂–SiH₃", "ωB97M-V": 141.2, "PBE0-D3(BJ)": 137.1, "r²SCAN-D4": 138.1, "LC-ωPBE-D3(BJ)": 153.4, "CCSD(T)": 157.1, "ωB97M-V in C-PCM": 154.7}, {"member": "Si(SiH₃)₃–SiH₃", "ωB97M-V": 155.4, "PBE0-D3(BJ)": 151.0, "r²SCAN-D4": 150.6, "LC-ωPBE-D3(BJ)": 167.7, "ωB97M-V in C-PCM": 168.0}], "agreement": {"margin": 4.0, "all methods": {"on_each_member's_sign": {"agree": 4, "disagree": 0}, "on_each_pair's_order": {"agree": 5, "disagree": 0, "too_close_to_tell": 1}}, "PBE0-D3(BJ) against ωB97M-V": {"on_each_member's_sign": {"agree": 4, "disagree": 0}, "on_each_pair's_order": {"agree": 5, "disagree": 0, "too_close_to_tell": 1}, "mean_difference": -3.82, "mean_absolute_difference_as_percent_of_the_mean_size": 2.7, "mean_absolute_difference_in_changes_between_members_as_percent_of_their_mean_size": 9.7}, "r²SCAN-D4 against ωB97M-V": {"on_each_member's_sign": {"agree": 4, "disagree": 0}, "on_each_pair's_order": {"agree": 5, "disagree": 0, "too_close_to_tell": 1}, "mean_difference": -5.27, "mean_absolute_difference_as_percent_of_the_mean_size": 3.8, "mean_absolute_difference_in_changes_between_members_as_percent_of_their_mean_size": 16.7}, "LC-ωPBE-D3(BJ) against ωB97M-V": {"on_each_member's_sign": {"agree": 4, "disagree": 0}, "on_each_pair's_order": {"agree": 5, "disagree": 0, "too_close_to_tell": 1}, "mean_difference": 11.0, "mean_absolute_difference_as_percent_of_the_mean_size": 7.9, "mean_absolute_difference_in_changes_between_members_as_percent_of_their_mean_size": 12.1}, "ωB97M-V in C-PCM against ωB97M-V": {"on_each_member's_sign": {"agree": 4, "disagree": 0}, "on_each_pair's_order": {"agree": 5, "disagree": 0, "too_close_to_tell": 1}, "mean_difference": 12.2, "mean_absolute_difference_as_percent_of_the_mean_size": 8.8, "mean_absolute_difference_in_changes_between_members_as_percent_of_their_mean_size": 9.6}, "CCSD(T) against ωB97M-V": {"on_each_member's_sign": {"agree": 3, "disagree": 0}, "on_each_pair's_order": {"agree": 2, "disagree": 0, "too_close_to_tell": 1}, "mean_difference": 17.8, "mean_absolute_difference_as_percent_of_the_mean_size": 13.2, "mean_absolute_difference_in_changes_between_members_as_percent_of_their_mean_size": 41.9}}}, {"quantity": "the free energy of the whole reaction with the neutral reagent, between separate molecules with no explicit water at 25 °C, in kJ/mol", "methods_and_checks": ["Each cluster is a free molecule, whose name gives the bond that breaks after a dash, or as atoms 1 and 2 of its SMILES, and one step's rate isn't a film's etch rate. The functionals' values are def2-TZVPD single points by PySCF 2.15.1, in SMD water unless another continuum is named, on B3LYP-D4's structures, which a learned potential proposed, and with B3LYP-D4's vibrations. Any CCSD(T) is Psi4 1.11's DLPNO, with MP2's correction to the basis limit and ωB97M-V's solvation. The separate reactants are the cluster alone, and the etchant with its waters, each at 1 mol/L but for water, which is pure.", "Against eight measured equilibria, ωB97M-V's net reactions are 28 kJ/mol (109%) too favourable for the four in which HF replaces a borate's OH, and 6 (47%) off on average for the rest."], "members": [{"member": "SiH₃–SiH₃", "ωB97M-V": -83.8, "PBE0-D3(BJ)": -62.8, "r²SCAN-D4": -75.6, "LC-ωPBE-D3(BJ)": -70.0, "CCSD(T)": -78.4, "ωB97M-V in C-PCM": -87.9}, {"member": "SiH₂(SiH₃)–SiH₃", "ωB97M-V": -72.9, "PBE0-D3(BJ)": -51.1, "r²SCAN-D4": -63.9, "LC-ωPBE-D3(BJ)": -58.8, "CCSD(T)": -66.5, "ωB97M-V in C-PCM": -77.0}, {"member": "SiH(SiH₃)₂–SiH₃", "ωB97M-V": -60.4, "PBE0-D3(BJ)": -39.5, "r²SCAN-D4": -52.9, "LC-ωPBE-D3(BJ)": -45.9, "CCSD(T)": -53.1, "ωB97M-V in C-PCM": -64.4}, {"member": "Si(SiH₃)₃–SiH₃", "ωB97M-V": -47.2, "PBE0-D3(BJ)": -25.9, "r²SCAN-D4": -39.5, "LC-ωPBE-D3(BJ)": -32.0, "CCSD(T)": -39.0, "ωB97M-V in C-PCM": -51.3}], "agreement": {"margin": 4.0, "all methods": {"on_each_member's_sign": {"agree": 4, "disagree": 0}, "on_each_pair's_order": {"agree": 6, "disagree": 0}}, "PBE0-D3(BJ) against ωB97M-V": {"on_each_member's_sign": {"agree": 4, "disagree": 0}, "on_each_pair's_order": {"agree": 6, "disagree": 0}, "mean_difference": 21.2, "mean_absolute_difference_as_percent_of_the_mean_size": 32.2, "mean_absolute_difference_in_changes_between_members_as_percent_of_their_mean_size": 2.5}, "r²SCAN-D4 against ωB97M-V": {"on_each_member's_sign": {"agree": 4, "disagree": 0}, "on_each_pair's_order": {"agree": 6, "disagree": 0}, "mean_difference": 8.1, "mean_absolute_difference_as_percent_of_the_mean_size": 12.3, "mean_absolute_difference_in_changes_between_members_as_percent_of_their_mean_size": 4.1}, "LC-ωPBE-D3(BJ) against ωB97M-V": {"on_each_member's_sign": {"agree": 4, "disagree": 0}, "on_each_pair's_order": {"agree": 6, "disagree": 0}, "mean_difference": 14.4, "mean_absolute_difference_as_percent_of_the_mean_size": 21.8, "mean_absolute_difference_in_changes_between_members_as_percent_of_their_mean_size": 3.8}, "CCSD(T) against ωB97M-V": {"on_each_member's_sign": {"agree": 4, "disagree": 0}, "on_each_pair's_order": {"agree": 6, "disagree": 0}, "mean_difference": 6.82, "mean_absolute_difference_as_percent_of_the_mean_size": 10.3, "mean_absolute_difference_in_changes_between_members_as_percent_of_their_mean_size": 7.6}, "ωB97M-V in C-PCM against ωB97M-V": {"on_each_member's_sign": {"agree": 4, "disagree": 0}, "on_each_pair's_order": {"agree": 6, "disagree": 0}, "mean_difference": -4.08, "mean_absolute_difference_as_percent_of_the_mean_size": 6.2, "mean_absolute_difference_in_changes_between_members_as_percent_of_their_mean_size": 0.2}}}]}